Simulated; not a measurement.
{"formula": "AgInSn2", "space_group": "R3m", "property": "optical response and colour of a metal", "method": {"name": "r²SCAN", "program": "dft", "known_error": "In our tests on 21 metals, its reflectance near 633 nm missed the measured one by 4 percentage points in the median, but by 19 to 28 in copper, TiN and AuAl₂, and in an earlier test by 38 in VN."}, "notes": ["The spectrum is that of independent particles, without local fields or spin–orbit coupling. The free electrons' damping isn't calculated, but taken as 0.1 eV. The transitions between bands are smeared by 0.1 eV, and their lifetimes, which would smooth peaks and dips, are left out.", "A reflectance is a flat surface's at normal incidence, and the colour is that of its mirror reflection in daylight. They and ε are means over polarisations. The film is free-standing and has that mean ε, and the sunlight is AM1.5G. The sphere is far smaller than the wavelength, and a value for a range is a mean over photon energy. The dip is the lowest clear local minimum from 390 to 750 nm, and its place is only rough.", "r²SCAN puts the filled d bands of Ag too high, so any transitions from them begin too low, in a true metal by some tenths of an eV.", "The lowest plasmon is taken as the first energy at which ε₁ rises through zero with an ε₂ under 2, or under 5 if that zero is sharp. The strongest peak of energy loss can lie far higher. Over 8 eV ε₁ often grazes zero, so the plasmon can be many eV wide, and another zero could have counted. Its energy hasn't been tested against measurement.", "The remaining notes are on the crystal's structure and ground state.", "r²SCAN puts grey tin, the reference for Sn, about 0.1 eV per atom too far below white tin, the metal (against the real difference in Mehl et al., arXiv:2010.07168). So a metal's formation energy can be about 0.1 eV too high for each Sn atom, as our fit to measured intermetallics also finds, with a wide scatter. That changes its energy above the hull only where elemental Sn is a competing phase."], "values": {"unscreened_plasma_energy_of_free_electrons_eV": 7.29, "least_unscreened_plasma_energy_over_polarisations_eV": 6.66, "polarisation_of_plasmon_and_onset": "along c", "lowest_plasmon_eV": 11.69, "interband_onset_eV": null, "reflectance_percent": {"450 nm": 71, "550 nm": 71, "633 nm": 74, "650 nm": 75}, "permittivity_at_633_nm": {"ε1": -19, "ε2": 18}, "dip_in_reflectance": {"wavelength_nm": 490, "reflectance_percent": 68}, "interband_ε2": {"0.5 eV": 88, "0.75 eV": 70, "1 eV": 57, "1.25 eV": 36, "1.5 eV": 26, "2 eV": 17, "3 eV": 12, "5 eV": 2.8}, "plasmonic_quality_−ε1/ε2_at_633_nm": 1.1, "colour_CIELAB": {"L*": 88, "a*": 2, "b*": 1, "C*": 2}, "sunlight_absorbed_by_an_opaque_piece_percent": 22, "daylight_through_a_10_nm_film_percent": 22, "width_of_hyperbolic_range_eV": 0.0, "absorption_of_a_small_sphere_in_water_um2_per_um3": {"400 to 700 nm": 11, "700 to 1350 nm": 2.6}, "mean_interband_ε2_from_800_to_2500_nm": 54}, "structure": {"cell": {"a": 4.514, "c": 17.756}, "sites": [["Ag", "3a", 0, 0, 0], ["In", "3a", 0, 0, 0.167], ["Sn", "3a", 0, 0, 0.4044], ["Sn", "3a", 0, 0, 0.5915]], "relaxed_in": "r²SCAN", "starting_structure": "a calculated one from the Alexandria database"}, "ground_state": {"method": "r²SCAN", "program": "dft", "energy_above_hull_meV_per_atom": 149, "magnetic_order": "none"}, "notes_on_the_results": {"notes": ["The free electrons' plasma energy is 7.29 eV (6.7 across c and 8.4 along c). The plasmon is given for light polarised along c, where the crystal conducts best. With the transitions between bands, the lowest plasmon lies at 11.69 eV, where that polarisation's ε₁ rises through zero and ε₂, with the free electrons' part, is 0.49.", "Up to 8 eV, the mean ε₂ of the transitions between bands has a local peak of 94 at 0.6 eV. For light polarised along c, the ε₂ of the transitions between bands is already over 1 at 0.3 eV, the lowest energy that is looked at, so no onset is given. A clear window, in which it stays under 1 just above the plasmon, is looked for only where the plasmon lies under 5 eV.", "At 633 nm, by axis, ε is −12 + 19i across c and −34 + 14i along c. Depending on the polarisation, it reflects 67% across c and 88% along c, a contrast of 20 points by the unrounded values.", "The absorption of a small sphere of it in water has no strong, clear peak between 0.5 and 5 eV, but rises to 155 μm² per μm³ by 5 eV. The sphere's plasmon needs ε₁ near −3.5 and a small ε₂."]}, "run_times": {"this_property": ["r²SCAN single point with independent-particle optics (4 atoms, 675 k-points, 62 bands, k·p interpolation between the k-points): 67 s on 4 vCPUs (Intel Xeon)."]}}